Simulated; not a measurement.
{"formula": "AgGaSe2", "space_group": "I-42d", "property": "point defect", "of": {"defect": "F on Se's site"}, "method": {"name": "r²SCAN supercell at one k-point, searched from several starting structures in PBEsol, corrected for its size, and set against HSE06's band edges", "program": "VASP 6.6.1, with our DFT code for the band edges and the permittivity, and pydefect 0.10.1 for the correction", "known_error": "Twenty donors' levels were 0.15 eV from measured ones on average, but the seven deeper than 0.1 eV were 0.4 off and the worst 1.4; formation energies were 0.5 eV off for Schottky and Frenkel pairs, nearly all in halides, and a like calculation of neutral oxygen vacancies was 0.8 eV off."}, "notes": ["Charges from +1 to −1 were calculated, in a supercell of 48 atoms whose images lie 11.0 Å apart. There, at one mean-value k-point, away from Γ, VASP relaxed eight defect structures with PBEsol, and then, with r²SCAN, the best at each charge that the defect held. A relaxation stops, often at its first step in the second functional, once it is predicted to gain under 4 meV more in the first or 8 meV in the second, and that gain is counted. One that runs out of steps may have up to 50 meV left. The size correction (after Kumagai and Oba) uses a static permittivity of 10.6.", "F₂ is taken as no richer than at 1000 K and 1 bar, and all else is at 0 K.", "Only the nearest neighbours are listed, so longer bonds may be left out.", "The remaining notes are on the crystal's structure and ground state.", "r²SCAN puts Cu's and Ag's filled d levels too high, so such a compound's gap is typically 0.6 to 1.1 eV too narrow, and can close."], "structure": {"cell": {"a": 6.016, "c": 10.995}, "sites": [["Ag", "4a", 0, 0, 0], ["Ga", "4b", 0, 0, 0.5], ["Se", "8d", 0.2823, 0.25, 0.125]], "relaxed_in": "r²SCAN", "starting_structure": "a measured one from the Crystallography Open Database"}, "values": {"host_band_gap_eV": 1.4, "stable_charges": [1, -1], "transition_levels": [{"charges": "+1/-1", "above_valence_band_eV": 1.12, "below_conduction_band_eV": 0.28}], "formation_energy_with_fermi_level_at_valence_band_top_eV": {"+1": 0.53, "-1": 2.78}, "formation_energy_with_fermi_level_in_mid_gap_eV": 1.23, "growth_for_these_energies": {"favours_the_defect": "most", "chemical_potentials_from_elements_at_0_K_eV": {"F": -3.67, "Se": -0.78}, "in_equilibrium_with": ["elemental Ag", "solid GaF₃ from the Materials Project", "solid GaSe from the Materials Project"]}}, "ground_state": {"method": "r²SCAN", "program": "our DFT code", "energy_above_hull_meV_per_atom": 0, "magnetic_order": "none"}, "notes_on_the_results": {"notes": ["Aligned by the mean electrostatic potential, HSE06's valence-band top lies 0.36 eV below r²SCAN's, and its conduction-band bottom 0.22 eV above r²SCAN's, whose gap is 0.81 eV with the supercell's settings. Unless it is said below, a deep level stays put while those edges move, so its depth changes by that edge's shift.", "The level (+1/−1) takes more than one electron at once (negative U), and there the charge 0 lies 0.26 eV higher by a hydrogen-like estimate.", "At a charge of +1, it has 2 Ga at 2.00 Å, where Se had 2 Ga at 2.42 Å and 2 Ag at 2.65 Å, and lies 0.9 Å off the site. At a charge of −1, it has 1 Ga at 1.84 Å and 2 Ag at 2.51 to 2.75 Å, where Se had 2 Ga at 2.42 Å and 2 Ag at 2.65 Å, and lies 1.1 Å off the site, and one Ga atom has moved 0.9 Å towards the defect's site."]}, "run_times": {"this_property": ["Our DFT code, r²SCAN single point (8 atoms, 75 k-points): 5 s on 4 vCPUs (Intel Xeon 6975P-C).", "Our DFT code, HSE06 single point with band energies (8 atoms, 75 k-points, bands at 2 k-points): 47 s on 16 vCPUs (AMD EPYC).", "Our DFT code, r²SCAN single point with band energies (8 atoms, 5×5×5 k-mesh, bands at 4 k-points): 12 s on 4 vCPUs (AMD EPYC).", "Our DFT code, r²SCAN DFPT Γ-point phonons, permittivity and Born charges with their ground state (8 atoms, 5×5×5 k-mesh, 5×5×5 k-mesh for the density and further k-points of its own for the field's response): 45 s on 16 vCPUs (AMD EPYC).", "pydefect, finite-size charge corrections, 8 runs: 2 s each on 4 vCPUs (AMD EPYC), summing to 16 s.", "Its runs, timed or not, include those on the perfect crystal, and any on an element, but not those behind its hull of competing phases."]}}